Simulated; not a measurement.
{"formula": "MgWO4", "space_group": "C2/c", "property": "Bader charges", "method": {"name": "r²SCAN, with Bader's analysis of the density", "program": "our DFT code", "known_error": "In our tests on over 100 crystals, our DFT code's and VASP's mean charges of an element differed by 0.01 e in the median, and by about 0.3 e at most, in perchlorates, where our DFT code's match a calculation with all the electrons."}, "notes": ["Sites are numbered by element in the order of the structure's list, and are given only where an element's atoms differ by 0.05 e or more.", "A Bader charge is not an oxidation state: in a salt it's usually smaller, and in an alloy it also counts how the atoms share the space.", "Our own script averages the atoms' charges, and gives any maximum of the density on a bond between two like atoms of a non-metal or metalloid to those atoms.", "The values leave out spin–orbit coupling.", "The remaining notes are on the crystal's structure and ground state.", "In a wide-gap oxide of Ti, V, Nb, Ta, Mo or W, the gap in r²SCAN is typically 0 to 15% below the measured edge of absorption, by our tests."], "caution": "The crystal's structure or ground state is in some doubt; see the notes after the results.", "structure": {"cell": {"a": 10.778, "b": 5.69, "c": 4.845, "beta": 113.28}, "sites": [["Mg", "4c", 0.25, 0.25, 0], ["W", "4e", 0, 0.1932, 0.25], ["O", "8f", 0.1037, 0.0997, 0.653], ["O", "8f", 0.1249, 0.3759, 0.2068]], "relaxed_in": "r²SCAN", "starting_structure": "a calculated one from the Open Quantum Materials Database"}, "values": {"mean_charges_e": {"Mg": 1.79, "W": 3.11, "O": -1.22}, "charges_of_unlike_sites_e": {"O1": -1.29, "O2": -1.16}, "mean_basin_volumes_Å3": {"Mg": 5.3, "W": 8.9, "O": 13.5}}, "ground_state": {"method": "r²SCAN", "program": "our DFT code", "energy_above_hull_meV_per_atom": 92, "magnetic_order": "none"}, "notes_on_the_results": {"notes": ["The remaining notes are on the crystal's structure and ground state.", "The crystal lies 92 meV per atom above another structure of this formula, a measured one (COD 9013903) in space group P2/c."]}, "run_times": {"this_property": ["Our DFT code, r²SCAN single point with Bader charges (12 atoms, 300 k-points): 12 s on 4 vCPUs (AMD EPYC)."]}}